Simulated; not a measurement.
{"fragment": "H2", "formula": "H2", "face": "C54-TiSi₂(131)", "about": "Part of a network of reactions for the thermal atomic layer deposition of TiSi2 on itself. The slab was cut from the crystal at rev-vdW-DF2's lattice (a = 4.805, b = 8.267, c = 8.541 Å), and is 7.5 Å thick, with its lowest 50% of atoms held and Si and Ti outermost. In rev-vdW-DF2 its surface energy is 10% above that of the lowest face that was tried, (111), at chemical potentials midway between those of the film's equilibria with its two neighbouring solids. In rev-vdW-DF2's tests of this slab with Cl, CO and an adatom, a finer k-mesh than the energies' moved an energy of adsorption by up to 0.01 eV (0.8%), a wider cell (where the site was the same) by 0.008 eV (0.5%), and more held layers by 0.01 eV (0.7%), where the percentages are of those energies' mean size. By rev-vdW-DF2's static energies this ending would take up more Si even at the film's Si-poor limit, so a lone fragment here binds to a face that would probably be partly covered. The film is taken to be this form of the crystal, though it may grow in another, or be amorphous.", "method": "Plane-wave PAW DFT. rev-vdW-DF2 made the structures and vibrations, from starts that learned potentials proposed, and r²SCAN+rVV10, optB88-vdW and RPBE are single points on those structures. optB88-vdW is close kin to rev-vdW-DF2, so their agreement shows little, and RPBE has no dispersion, so it binds large fragments too weakly. A star marks what is adsorbed. Each fragment is alone in its cell on a clean face, where a film that grows is crowded and rough. Energies are electronic, with no zero-point energy unless they say so. The slab is Ti24Si48, with its lowest 36 atoms held, in a cell of 1.11 nm² by 22.5 Å, with a dipole correction. Its k-mesh is 2×2 shifted for structures and 3×3 shifted for energies, which are extrapolated from a Gaussian smearing of 0.2 eV. Each energy had a search for lower electronic states. rev-vdW-DF2's also tested for a magnet, and the other methods have spin only where it found one. Free molecules and solids were relaxed in rev-vdW-DF2 too, in cells and meshes of their own, and each method has one cutoff for them and the slab. Atoms count as bonded within 1.22 times the sum of their covalent radii plus 0.1 Å, and hollows of different stacking aren't told apart. Wavenumbers are with the slab held still, so by the reduced mass the stretch of a bond to one of its atoms is too low, by up to about half where that atom is much the lighter.", "search": "The learned potential PET-MAD relaxed 40 starts, which were made by bringing the free molecule down onto the face, and as that could put its centre on the slab, 24 more that were docked. It then tried 16 changes to the lowest. Another learned potential relaxed 48 more starts. DFT relaxed 5 of the proposed structures.", "known_errors": ["Against 9 binding energies of H, O and small molecules on Ru, Rh and Ir, derived from measurements, the mean absolute error was 0.33 eV (29% of the mean size) in rev-vdW-DF2, 0.49 (43%) in r²SCAN+rVV10, 0.33 (29%) in optB88-vdW and 0.29 (25%) in RPBE. In rev-vdW-DF2, all of them were too strong. RPBE's error is mostly that of NH₃ and two alkanes, which it binds too weakly or not at all. In rev-vdW-DF2, 7 differences between them of over 0.2 eV (0.61 on average) were 25% off, and 100% had the right sign. So rev-vdW-DF2 missed our pass mark (0.2 eV and 25%, with differences under 50% off and 85% right in sign). Trends between faces are barely tested. No measured case had a halogen, a precursor or a large ligand, or was on Mo or a compound.", "A random 75 early fragments were searched again, about three times as hard and from another seed. In rev-vdW-DF2 that found a state over 0.1 eV lower (3% of a mean formation energy) in 6 of them, by at most 0.8 eV. The larger ones among them had had about 50 to 65 starts on PET-MAD, where later ones have 112."], "adsorption_energy_eV": {"reaction": "H2(g) → H2*", "rev-vdW-DF2": -0.39, "r²SCAN+rVV10": -0.43, "optB88-vdW": -0.38, "RPBE": -0.17, "range": "0.26 eV, 76% of their mean size (0.05 eV without RPBE)", "signs": "agree"}, "desorption": {"about": "Whole, by detailed balance with an ideal gas, assuming that every collision sticks with no barrier, on 15 sites a nm². It may react sooner. The adsorbate's atoms vibrate harmonically on a rigid slab, with imaginary modes and those under 50 cm⁻¹ raised to that, which understates the entropy of what is loosely bound.", "°C": [200, 300, 400], "rev-vdW-DF2_zero_point_change_on_adsorbing_eV": 0.1, "free_energy_of_adsorption_at_10_Pa_eV": {"rev-vdW-DF2": [0.53, 0.7, 0.88], "r²SCAN+rVV10": [0.49, 0.66, 0.84], "optB88-vdW": [0.53, 0.71, 0.89], "RPBE": [0.74, 0.92, 1.1]}, "log10_rate_constant_per_s": {"rev-vdW-DF2": [10.4, 10.9, 11.3], "r²SCAN+rVV10": [9.9, 10.6, 11.0], "optB88-vdW": [10.4, 11.0, 11.3], "RPBE": [12.7, 12.8, 12.9], "range": [2.8, 2.2, 1.9], "range_without_RPBE": [0.5, 0.4, 0.3]}}, "in_rev-vdW-DF2": {"bonded": "H to 1 Ti (×2)", "bonds_to_the_slab_Å": {"H1–Ti(s)": [2.1], "H2–Ti(s)": [2.1]}, "own_bonds_Å": {"H1–H2": 0.78}, "bader_charge_e": -0.05, "bader_charges_e": {"H1": -0.04, "H2": -0.02}, "work_function_eV": {"clean": 4.38, "with_it": 4.28}, "d_band_centre_of_the_bonded_atoms_when_clean_eV": 0.95, "largest_move_of_a_slab_atom_Å": 0.02, "wavenumbers_cm-1": "106 177 239 607 1058 3731", "structure_Å": "H1 0.00 0.00 2.01; H2 -0.48 0.61 1.91; Ti(s) -0.34 -0.07 -0.06"}, "run_times": ["a search for a fragment's poses with the learned potential PET-MAD (74 atoms): 267 s on 16 vCPUs (Intel Xeon).", "relaxations with a learned potential, and not DFT (74 atoms): 9 s on one shared H100.", "rev-vdW-DF2 relaxation of a slab, 6 runs (72 to 74 atoms): 31 to 179 s each on 16 vCPUs (AMD EPYC, Intel Xeon).", "rev-vdW-DF2 single point on a slab, with a search for lower electronic states, 3 runs (72 to 74 atoms): 17 to 180 s each on 16 vCPUs (AMD EPYC, Intel Xeon).", "r²SCAN+rVV10 single point on a slab, with a search for lower electronic states, 2 runs (72 to 74 atoms): 97 to 170 s each on 16 vCPUs (AMD EPYC, Intel Xeon).", "optB88-vdW single point on a slab, with a search for lower electronic states, 2 runs (72 to 74 atoms): 23 to 41 s each on 16 vCPUs (AMD EPYC).", "RPBE single point on a slab, with a search for lower electronic states, 2 runs (72 to 74 atoms): 37 to 38 s each on 16 vCPUs (AMD EPYC, Intel Xeon).", "rev-vdW-DF2 force constants of an adsorbate by finite differences in the DFT code (74 atoms): 222 s on 16 vCPUs (Intel Xeon)."]}